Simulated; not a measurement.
{"formula": "Na3CrN3", "space_group": "Cmc2_1", "property": "spin–orbit splittings at the band edges", "method": {"name": "r²SCAN with spin–orbit coupling", "program": "dft", "known_error": "In our tests on 11 semiconductors with no atom heavier than tellurium, r²SCAN's split-off energies were typically 5% under the measured ones (in Carrier and Wei, arXiv:cond-mat/0403409), while its gaps are usually too narrow, and its spin splittings have had only one test against measurement (Sakano et al., arXiv:1205.3005)."}, "notes": ["The bands, and so the gap, were made self-consistent with spin–orbit coupling, with no atom moved.", "Coordinates of k are in the reciprocal axes of the conventional cell."], "values": {"r²SCAN_gap_without_the_coupling_eV": 0.72, "r²SCAN_gap_with_the_coupling_eV": 0.72, "valence_top_at": "near k = (0, 0.5, 0)", "conduction_bottom_at": "Γ", "valence_spin_splitting_meV": 4, "conduction_spin_splitting_meV": 0, "conduction_spin_splitting_coefficient_α_eV_Å": "under 0.05"}, "structure": {"cell": {"a": 10.545, "b": 6.221, "c": 5.848}, "sites": [["Na", "4a", 0, 0.1404, 0], ["Na", "8b", 0.2288, 0.4842, 0.206], ["Cr", "4a", 0, 0.3371, 0.4701], ["N", "4a", 0, 0.4637, 0.7561], ["N", "8b", 0.1318, 0.1881, 0.4428]], "relaxed_in": "r²SCAN", "starting_structure": "a guess, made by putting other elements into another crystal's structure, and relaxing or resizing it with learned potentials"}, "ground_state": {"method": "r²SCAN", "program": "dft", "energy_above_hull_meV_per_atom": 0, "magnetic_order": "none"}, "notes_on_the_results": {"notes": ["Without the coupling, neither edge is a threefold level that lies clear of the other bands, so no split-off energy is given.", "Spins at the valence edge: the band's two branches lie 4.0 meV apart. The edge is a valley away from the k-points at which time reversal makes them meet, so it has no linear coefficient.", "Spins at the conduction edge: the band's two branches lie within 1 meV of each other. Near Γ they have no splitting that is linear in k, or one with a coefficient under 0.05 eV Å. The fit gives about 0.025, which is too small to be resolved here.", "The remaining notes are on the crystal's structure and ground state.", "At its size, the gap in r²SCAN is typically 20 to 40% too narrow, by our tests, and can be under half the real one."]}, "run_times": {"this_property": ["r²SCAN+SOC single point with band energies (14 atoms, 96 k-points, with a search for the band edges over many further k-points): 20 s on 16 vCPUs (AMD EPYC)."]}}